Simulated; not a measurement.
{"formula": "Y7C2NI12", "space_group": "P-1", "property": "relaxed structure and formation energy", "method": {"name": "r²SCAN+rVV10", "program": "our DFT code"}, "notes": ["A learned potential took the relaxation's first steps, and DFT finished it. No distortion of lower symmetry was looked for, except any that an order of spins or orbitals brings, so the crystal may be unstable against one.", "The values with spin–orbit coupling rest on a further run, with no atom moved. All the others leave it out. In our tests on six compounds, our DFT code and VASP differed by 0.01 eV per atom on average in the coupling's effect on the formation energy.", "The hull is built from a list of measured and predicted phases of these elements, in the same method. Most of those were relaxed by a learned potential and then loosely by DFT, which in a few left the potential's cell as it was.", "In our tests the cohesive energies of 22 transition metals missed by 0.4 eV per atom on average, and a compound carries its elements' errors in proportion.", "A label such as Y1 counts that element's sites, in the structure's order.", "Our list of phases has no other structure of this formula, so none was compared.", "The gap of a halide in r²SCAN+rVV10 is typically 25 to 35% too narrow, by our tests."], "values": {"formation_energy_eV_per_atom": -1.542, "energy_above_hull_meV_per_atom": 0, "cohesive_energy_eV_per_atom": 4.64, "band_gap_eV": 1.22, "gap_is_direct": false, "least_direct_gap_eV": 1.24, "density_g_per_cm3": 4.8, "volume_Å3_per_atom": 34.31, "magnetic_order": "none", "formation_energy_with_spin_orbit_eV_per_atom": -1.528, "band_gap_with_spin_orbit_eV": 1.22, "least_direct_gap_with_spin_orbit_eV": 1.24, "dimensions_of_bonding": 3, "is_polar": false, "nearest_neighbours_Å": {"C–C": 1.42, "Y–N": 2.16, "Y–C": 2.21, "Y–I": 2.96}, "neighbours": {"Y1 and Y5": "1 N at 2.16 Å, 2 C at 2.59 to 2.62 Å, 4 I at 3.03 to 3.23 Å and 2 Y at 3.37 to 3.49 Å", "Y2 and Y7": "1 C at 2.21 to 2.22 Å and 5 I at 2.96 to 3.27 Å [YCI₅ octahedron, uneven bonds, angles 80 to 95°]", "Y3": "2 N at 2.19 and 2.20 Å (80° apart), 6 I at 3.27 to 3.76 Å and 5 Y at 3.36 to 3.67 Å [1 more I at 4.50 Å]", "Y4 and Y6": "2 C at 2.48 to 2.52 Å (33° apart), 5 I at 3.00 to 3.37 Å and 2 Y at 3.49 to 3.51 Å", "C1": "1 C at 1.42 Å and 5 Y at 2.22 to 2.62 Å", "C2": "1 C at 1.42 Å and 5 Y (1 at 2.21 and 4 at 2.50 to 2.61 Å)", "N": "4 Y (2 at 2.16, 1 at 2.19 and 1 at 2.20 Å)", "I1, I3, I6, I8 and I9": "3 Y at 3.04 to 3.37 Å", "I2, I4, I10 and I11": "2 Y at 2.96 to 3.07 Å (70 to 77° apart)", "I5": "4 Y (2 at 3.22 to 3.23 and 2 at 3.71 to 3.76 Å, the nearest two 118° apart)", "I7": "4 Y (2 at 3.19, 1 at 3.27 and 1 at 3.34 Å)", "I12": "3 Y (1 at 3.14, 1 at 3.16 and 1 at 3.28 Å)"}, "lowest_mixture_of_other_formulas": [{"formula": "Y4CNI6", "space_group": "P4_2/mnm", "share_of_atoms": 0.545, "formation_energy_eV_per_atom": -1.596, "structure_is_by_analogy": true}, {"formula": "Y5C2I9", "space_group": "P2_1/c", "share_of_atoms": 0.364, "formation_energy_eV_per_atom": -1.431, "structure_is_from": "the Materials Project"}, {"formula": "YI3", "space_group": "R-3", "share_of_atoms": 0.091, "formation_energy_eV_per_atom": -1.624, "structure_is_from": "the Materials Project"}], "energy_above_that_mixture_meV_per_atom": -3}, "measured": ["Measured at an unlisted temperature: a = 9.712 Å, b = 10.303 Å, c = 16.735 Å, α = 101.37°, β = 92.76° and γ = 112.80° (Zeitschrift für Naturforschung B 50, 931, 1995; COD 7222536). The relaxed volume is 0.7% larger. In the measured cell, the relaxed fractional coordinates put every atom within 0.04 Å of its measured place.", "Measured: volume 34.07 Å³/atom (diffraction)."], "structure": {"cell": {"a": 9.733, "b": 10.329, "c": 16.775, "alpha": 101.3, "beta": 92.84, "gamma": 112.81}, "sites": [["Y", "2i", 0.0188, 0.43, 0.1793], ["Y", "2i", 0.0492, 0.25, 0.6906], ["Y", "2i", 0.1432, 0.4516, 0.9802], ["Y", "2i", 0.1617, 0.5415, 0.3874], ["Y", "2i", 0.2198, 0.761, 0.1495], ["Y", "2i", 0.3702, 0.8876, 0.357], ["Y", "2i", 0.439, 0.568, 0.2358], ["C", "2i", 0.1365, 0.6808, 0.2843], ["C", "2i", 0.2566, 0.6384, 0.2662], ["N", "2i", 0.0593, 0.5487, 0.0842], ["I", "2i", 0.0449, 0.139, 0.8509], ["I", "2i", 0.0655, 0.7549, 0.6963], ["I", "2i", 0.112, 0.3993, 0.5489], ["I", "2i", 0.1602, 0.0322, 0.4136], ["I", "2i", 0.2064, 0.8255, 0.9692], ["I", "2i", 0.2296, 0.2862, 0.109], ["I", "2i", 0.2913, 0.5344, 0.8123], ["I", "2i", 0.3222, 0.1498, 0.662], ["I", "2i", 0.3756, 0.8016, 0.5208], ["I", "2i", 0.4093, 0.4267, 0.376], ["I", "2i", 0.4553, 0.0636, 0.2307], ["I", "2i", 0.4767, 0.6825, 0.0745]], "relaxed_in": "r²SCAN+rVV10", "before_relaxation": {"source": "a measured one from the Crystallography Open Database", "space_group": "P-1", "cell": {"a": 9.712, "b": 10.303, "c": 16.735, "alpha": 101.37, "beta": 92.76, "gamma": 112.8}, "sites": [["Y", "2i", 0.0198, 0.4314, 0.1809], ["Y", "2i", 0.0487, 0.2486, 0.6894], ["Y", "2i", 0.1427, 0.4499, 0.9802], ["Y", "2i", 0.1627, 0.5426, 0.3879], ["Y", "2i", 0.2207, 0.7615, 0.1511], ["Y", "2i", 0.3707, 0.8881, 0.3577], ["Y", "2i", 0.4391, 0.5676, 0.2361], ["C", "2i", 0.1358, 0.6821, 0.285], ["C", "2i", 0.257, 0.6387, 0.2658], ["N", "2i", 0.0597, 0.5491, 0.0847], ["I", "2i", 0.0447, 0.1397, 0.8504], ["I", "2i", 0.0651, 0.7535, 0.6968], ["I", "2i", 0.1108, 0.3987, 0.5484], ["I", "2i", 0.1609, 0.0329, 0.4139], ["I", "2i", 0.2036, 0.8217, 0.9694], ["I", "2i", 0.2297, 0.2868, 0.1092], ["I", "2i", 0.2907, 0.5326, 0.8121], ["I", "2i", 0.3217, 0.1502, 0.663], ["I", "2i", 0.3763, 0.802, 0.5208], ["I", "2i", 0.4095, 0.4273, 0.376], ["I", "2i", 0.4546, 0.0619, 0.2303], ["I", "2i", 0.4748, 0.6804, 0.0743]]}}, "notes_on_the_results": {"notes": ["Through its 0 to 2 C, 0 to 2 N and 4 to 6 I, each Y shares faces with 0 to 5 Y, edges with 2 to 6 Y, and corners with 1 to 2 Y.", "The formation energy is relative to hcp Y (ferromagnetic in r²SCAN+rVV10, unlike the real metal; the moments lower that metal by about 40 meV per Y atom), graphite, N₂ molecules and solid I₂.", "The relaxed crystal is itself among the listed phases, one from the Materials Project, and the Materials Project or the COD lists a sample in its space group.", "No moments survive from a start with parallel spins.", "The band gap is indirect, from the zone-boundary point k = (0.5, 0, 0) to the zone-boundary point k = (0.5, 0, −0.5). At their nearest, the two edges' k-points lie 0.19 Å⁻¹ apart. The least direct gap lies at the zone-boundary point k = (0.5, 0, −0.5). Here k is in the reciprocal axes of the conventional cell."], "on_the_method": {"known_error": "On compounds with a large volume per atom in our tests, it missed measured formation enthalpies by 0.06 eV per atom and volumes by 1.7% on average. Its competing phases and elements may have used any of our builds. Put on one zero, their energies agreed within 0.13 meV per atom in nine of ten, but about one magnetic run in fifty ended in another state."}}, "run_times": {"relaxation_and_ground_state": ["The learned potential PET-MAD, first guess at the structure, which DFT may not use (44 atoms): 20 s on 4 vCPUs (AMD EPYC).", "Our DFT code, r²SCAN+rVV10 single point, 3 runs (44 atoms): from 14 s (6 k-points) to 36 s (32 k-points) on 16 vCPUs (AMD EPYC), summing to 80 s.", "Our DFT code, r²SCAN+rVV10 relaxation (44 atoms, 8 k-points, 8 steps): 37 s on 16 vCPUs (AMD EPYC).", "Our DFT code, r²SCAN+rVV10 single point with band energies, 2 runs (44 atoms, 8 k-points): 44 s (bands at 41 k-points) and 57 s (bands at 61 k-points) on 16 vCPUs (AMD EPYC).", "Our DFT code, r²SCAN+rVV10+SOC single point with band energies (44 atoms, 6 k-points, bands at 13 k-points): 87 s on 16 vCPUs (AMD EPYC).", "Together these used 83 vCPU-minutes."]}}